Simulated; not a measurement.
{"property": "binding energies and charge levels of a defect pair", "host": "crystalline InGaZnO₄, with Ga and Zn ordered in rows", "formula": "InGaZnO4", "space_group": "P2/m", "defect": "Sn on a site of In next to an interstitial F", "symbol": "Sn_In–F_i", "method": "The defects' values and the gaps are calculated by DFT, and not measured. The main ones are the hybrid HSE06's, with PBE0's and r²SCAN's beside them where those were obtained. The program is the DFT code, a plane-wave PAW code, at 420 eV, with one mean-value k-point in each supercell. In every functional the cell is held at r²SCAN's lattice, and the host's sites and the distances between them are r²SCAN's. At each charge r²SCAN relaxed many starts in the small cell (sites, bonds made or broken, spins and random moves), and the best of those in the main cell. HSE06 then relaxed the best few at the charges that might be stable, with further starts where a carrier might settle on one atom. PBE0, whose gap is wider, relaxed HSE06's lowest states again. Charged cells have Kumagai and Oba's correction (Phys. Rev. B 89, 195205), by our own code, with the static permittivity. Band edges are the perfect crystal's in the same functional, a hybrid's from a coarse mesh plus r²SCAN's change to a fine one, and they aren't shifted to the measured gap. As a check of the size, r²SCAN's lowest structures were relaxed again in the large cell. There is no spin–orbit coupling, dispersion term or vibrational energy. Each run's spin is collinear and fixed. Open shells with no net spin were tried only on dangling bonds in a covalent crystal, or where some moments had turned over by themselves. Holes on separate anions were mostly tried only with parallel spins, so their net spin is undecided.", "known_error": "Against 60 measured levels of pairs, most of them in Si and none a deep one in an oxide, this method's HSE06 missed by 0.09 eV on average and by at most 0.42, so close levels or spins may be in the wrong order, and 14 of the 60 came out metastable or at or beyond a band's edge. Against 18 measured binding energies HSE06 missed by 0.21 eV on average and by at most 0.74, nearly always binding too strongly. Other functionals' values weren't checked against measurements. Levels in wide-gap oxides and nitrides are probably less sure, since they move with the share of exact exchange. The large cell moved about 95% of r²SCAN's levels and bindings by 0.09 eV or less, though it tends to move a layered host's further. Searching 61 defects again, with three times the random moves, found a lower state in HSE06 for 5 of them, by 0.2 to 0.5 eV, and at 7 of 183 stable charges.", "definitions": "The two parts are nearest neighbours of their kinds of site, and an interstitial lies beside its partner or on an atom beside it. A binding energy is the separate parts' energy less the pair's, so it's positive where they attract. At a fixed charge the parts share it in the cheapest way that their counted states allow, which may leave a hole (h⁺) or an electron (e⁻) to the crystal. At a given Fermi level each has its own stable charge, and electrons come and go at that level. A neutral defect is the lowest of its neutral state and its charged ones with their carriers given to the crystal, at the band's edge or self-trapped. Each charge has the lowest sites, shape and spin that were found for it, so a level may join states on unlike sites. Levels are thermodynamic. Stable charges, structures and unlabelled values are HSE06's. A level at or just beyond an edge is of a localised state, and may lie inside the real gap, above all where HSE06's is too narrow. Another functional's values are for the same charges, from its own valence band, and may lie outside its own gap. They're left out where no such state was obtained in it, or its lowest isn't counted. A state isn't counted if a carrier has over 30% of its weight spread on the far half of the atoms, so shallow, hydrogen-like levels are missing, and such a donor or acceptor shows as charged across the gap. Nor is one in which the host breaks down at an extreme charge, by joining its anions with more holes than the parts bring or by further atoms leaving their sites, though most that have a milder charge's shape do count, as do most pairs with v_O at +2. Such states weren't searched in full. A state's energy is its cell's less the perfect cell's, with its electrons exchanged at the valence band's top and no reservoir for its atoms. Its nearest atoms are in Å from its middle. An atom's moment is the spin in its share of the cell, which can be a neighbour's dangling bond's. A small v is a vacancy.", "notes_with_values_in_HSE06_unless_they_name_another_method": ["Some of these results are doubtful; see the notes after them."], "band_gap_eV": {"HSE06": 2.98, "PBE0": 3.68, "r2SCAN": 1.78}, "binding_energies": {"at_fixed_charge": [{"reaction": "Sn_In(+1) + F_i(+1) → Sn_In–F_i(+2)", "binding_eV": {"HSE06": -0.6, "PBE0": -0.6}}, {"reaction": "Sn_In(+1) + F_i(0) → Sn_In–F_i(+1)", "binding_eV": {"HSE06": -0.23, "PBE0": -0.22, "r2SCAN": -0.03, "r2SCAN_in_the_large_cell": -0.05}}, {"reaction": "Sn_In(+1) + F_i(-1) → Sn_In–F_i(0)", "binding_eV": {"HSE06": 0.2, "PBE0": 0.2, "r2SCAN": 0.2, "r2SCAN_in_the_large_cell": 0.18}}], "by_fermi_level_in_HSE06": [{"fermi_level": "the valence band's top", "reaction": "Sn_In(+1) + F_i(+2) + e⁻ → Sn_In–F_i(+2)", "binding_eV": {"HSE06": -0.63}}, {"fermi_level": "mid-gap", "reaction": "Sn_In(+1) + F_i(-1) → Sn_In–F_i(0)", "binding_eV": {"HSE06": 0.2}}, {"fermi_level": "the conduction band's bottom", "reaction": "Sn_In(+1) + F_i(-1) → Sn_In–F_i(0)", "binding_eV": {"HSE06": 0.2}}], "between_neutral_defects_in_HSE06": {"binding_eV": {"HSE06": 2.28}, "with_their_carriers_in_the_crystal": ["Sn_In(+1)"]}}, "stable_charges_in_HSE06": [2, 1, 0], "charge_transition_levels": [{"transition": "(+2/+1)", "above_valence_band_eV": {"HSE06": 0.05, "PBE0": 0.43}, "below_conduction_band_in_HSE06_eV": 2.93}, {"transition": "(+1/0)", "above_valence_band_eV": {"HSE06": 0.48, "PBE0": 0.86, "r2SCAN": -0.03, "r2SCAN_in_the_large_cell": -0.03}, "below_conduction_band_in_HSE06_eV": 2.51}], "parts_alone": {"Sn_In": {"stable_charges_in_HSE06": [1], "charge_transition_levels": []}, "F_i": {"stable_charges_in_HSE06": [2, 1, 0, -1], "charge_transition_levels": [{"transition": "(+2/+1)", "above_valence_band_eV": {"HSE06": 0.04, "PBE0": 0.41, "r2SCAN": -0.39}, "below_conduction_band_in_HSE06_eV": 2.95}, {"transition": "(+1/0)", "above_valence_band_eV": {"HSE06": 0.42, "PBE0": 0.8, "r2SCAN": -0.15}, "below_conduction_band_in_HSE06_eV": 2.56}, {"transition": "(0/-1)", "above_valence_band_eV": {"HSE06": 0.9, "PBE0": 1.29, "r2SCAN": 0.2, "r2SCAN_in_the_large_cell": 0.2}, "below_conduction_band_in_HSE06_eV": 2.08}]}}, "states": [{"method": "HSE06", "charge": 2, "stable_for_fermi_levels_eV": [0.0, 0.05], "net_spin_μB": 0, "structure": "One Sn lies 0.56 Å from a 6-fold site of In, with 6 O at 2.02 to 2.30 Å and 1 F at 2.30 Å. One F lies 0.79 Å from a 4-fold site of O, with 1 O at 1.43 Å and 1 Sn at 2.30 Å. Those two atoms are 2.30 Å apart.", "energy_eV": {"HSE06": -1233.438}, "of_which_Kumagai_Oba_correction_eV": 0.613, "nearest_atoms": ["Sn -0.60 -0.35 -0.92", "F 0.60 0.35 0.92", "O 1.83 1.05 0.72", "O -2.25 -1.32 -1.57", "O 1.26 -1.09 -1.38", "O -0.30 1.62 -1.38", "O -0.48 -2.00 0.44", "O -1.97 0.57 0.44", "O -0.53 -0.31 -3.22", "Ga 1.30 0.74 3.10", "O -0.32 -0.19 3.11", "In 1.33 2.77 -0.59", "In 3.06 -0.24 -0.59"], "next_state_found": {"method": "HSE06", "higher_by_eV": {"HSE06": 0.04}, "net_spin_μB": 0, "structure": "One Sn lies on a 6-fold site of In, with 6 O at 2.01 to 2.16 Å. One F lies 0.84 Å from a 4-fold site of O, with 1 O at 1.43 Å and 1 In at 2.27 Å. Those two atoms are 2.98 Å apart. Of the host's other atoms, these have drawn together: In–O from 3.38 to 2.38 Å. Of the host's other atoms, these have drawn apart: O–In from 2.17 to 3.21 Å."}}, {"method": "HSE06", "charge": 1, "stable_for_fermi_levels_eV": [0.05, 0.48], "net_spin_μB": 1, "structure": "One O lies between the sites, with 1 Sn at 2.04 Å, 1 F at 2.05 Å, 1 Zn at 2.13 Å, 1 In at 2.30 Å and 4 O at 2.41 to 2.73 Å. One Sn lies on a 6-fold site of In, with 6 O at 2.02 to 2.13 Å. One F lies between the sites, with 4 O at 2.05 to 2.60 Å, 2 In at 2.12 to 2.36 Å and 1 Zn at 2.15 Å. A 4-fold site of O is empty, 1.05 Å from the O, 2.31 Å from the Sn and 1.18 Å from the F. Its largest moments, in μB, are 0.78 on O and 0.14 on F.", "energy_eV": {"HSE06": -1233.386}, "of_which_Kumagai_Oba_correction_eV": 0.182, "nearest_atoms": ["O -0.60 0.29 0.40", "Sn 0.09 1.62 -0.98", "F 0.39 -1.50 0.47", "O 0.16 3.40 -1.93", "O 1.63 0.54 -1.78", "O -1.51 2.50 0.05", "In 1.89 -1.48 -1.02", "O -1.44 0.61 -2.03", "O 1.67 2.43 0.19", "Zn 0.12 -0.39 2.29", "In -1.56 -1.37 -0.86", "O 1.88 -3.40 0.05", "O 1.87 -1.32 2.55", "O 0.10 -2.28 -1.99", "O 0.21 1.58 2.58", "O -1.58 -3.29 0.21", "Zn 1.79 -3.23 2.02", "O -3.23 -0.42 0.18", "O -1.61 -1.42 2.39", "Zn -1.49 2.45 2.09"], "next_state_found": {"method": "HSE06", "higher_by_eV": {"HSE06": 0.12}, "net_spin_μB": 1, "structure": "One O lies between the sites, with 1 F at 2.07 Å, 2 In at 2.11 to 2.25 Å, 1 Zn at 2.13 Å and 4 O at 2.44 to 2.67 Å. One Sn lies on a 6-fold site of In, with 5 O at 2.01 to 2.11 Å and 1 F at 2.02 Å. One F lies between the sites, with 1 Sn at 2.02 Å, 4 O at 2.07 to 2.57 Å, 1 Zn at 2.17 Å and 1 In at 2.45 Å. A 4-fold site of O is empty, 1.16 Å from the O, 2.37 Å from the Sn and 1.06 Å from the F. Its largest moments, in μB, are 0.81 on O and 0.10 on F."}}, {"method": "HSE06", "charge": 0, "stable_for_fermi_levels_eV": [0.48, 2.98], "net_spin_μB": 0, "structure": "One Sn lies on a 6-fold site of In, with 6 O at 2.08 to 2.13 Å. One F lies between the sites, with 1 Ga at 1.93 Å, 2 Zn at 2.01 Å and 6 O at 2.33 to 2.43 Å. Those two atoms are 3.05 Å apart.", "energy_eV": {"HSE06": -1232.911}, "of_which_Kumagai_Oba_correction_eV": 0, "nearest_atoms": ["Sn 0.84 0.48 -1.18", "F -0.84 -0.48 1.18", "Ga -2.41 -1.39 1.84", "Zn 0.82 -1.42 1.83", "Zn -0.82 1.42 1.83", "O -0.75 1.47 -0.27", "O 2.43 -0.38 -2.20", "O 0.89 -1.38 -0.26", "O 0.89 2.30 -2.21", "O 2.41 1.40 -0.09", "O -0.74 -0.43 -2.29", "O -2.69 0.53 2.15", "O -0.89 -2.60 2.16", "O 1.01 0.59 2.28", "O -2.57 -1.48 -0.15", "In -0.84 -2.39 -1.17", "In -2.49 0.47 -1.18"], "next_state_found": {"method": "HSE06", "higher_by_eV": {"HSE06": 0.03}, "net_spin_μB": 0, "structure": "One Sn lies on a 6-fold site of In, with 6 O at 2.07 to 2.12 Å. One F lies between the sites, with 1 Ga at 1.95 Å, 2 Zn at 2.00 to 2.01 Å and 6 O at 2.33 to 2.44 Å. Those two atoms are 3.05 Å apart."}}], "search": {"charges_tried": [-2, -1, 0, 1, 2], "r2SCAN_relaxations_in_the_small_cell": 353, "r2SCAN_relaxations_in_the_main_cell": 31, "HSE06_relaxations": 21}, "host_crystal": {"lattice": "relaxed in r²SCAN", "primitive_cell_Å": ["6.6339 0.0247 0.0277", "-1.6478 2.8541 0.0000", "1.6985 0.9806 8.6079"], "atoms_Å": ["Ga 1.6543 2.8578 0.0470", "In 1.6927 2.8800 5.5759", "Ga 0.0327 1.9216 2.4968", "O 1.6350 2.8467 2.2002", "O 0.0520 1.9327 0.3436", "O 6.6606 1.9428 4.4664", "O 5.0066 0.9878 6.7130", "Zn 1.6929 0.9774 8.5639", "In 5.0097 2.8923 5.5897", "Zn 3.3403 1.9285 2.5878", "O 5.0529 2.9173 2.3209", "O 3.2680 1.8868 0.2505", "O 3.3670 1.9440 4.5695", "O 1.6662 0.9620 6.5822"], "static_permittivity_in_r2SCAN_xx_yy_zz": [9.2, 9.1, 17.2], "supercells": {"small": {"atoms": 84, "nearest_image_Å": 9.9}, "main": {"atoms": 168, "nearest_image_Å": 13.2, "matrix": [[-2, -3, 1], [0, 3, -1], [-1, -3, -1]], "k_point": [0.147, 0.187, -0.292]}, "large": {"atoms": 336, "nearest_image_Å": 17.3}}}, "notes_on_the_results": {"notes_with_values_in_HSE06_unless_they_name_another_method": ["Sn_In–F_i(+2) is metastable: in r²SCAN the same atoms are 1.02 eV lower as another defect, which isn't counted and wasn't itself searched. There: One O lies between the sites, with 1 O at 1.46 Å, 1 Ga at 1.83 Å and 1 In at 2.35 Å. One Sn lies on a 6-fold site of In, with 5 O at 2.04 to 2.12 Å and 1 F at 2.11 Å. One F lies 0.58 Å from a 4-fold site of O, with 1 Sn at 2.11 Å, 1 Ga at 2.22 Å, 2 In at 2.24 to 2.79 Å and 7 O at 2.26 to 2.87 Å. Of the host's other atoms, these have drawn apart: Ga–O from 1.87 to 2.65 Å.", "Sn_In–F_i(+1) was, in HSE06, 0.15 eV lower with its parts further apart, which isn't counted.", "Sn_In–F_i(+1) has more of the host's atoms off their sites than at 0, so its further carriers may be held by the rearranged host as much as by the defect.", "Sn_In–F_i(0) was, in r²SCAN, 0.18 eV lower with its parts further apart, which isn't counted.", "Sn_In–F_i(0) was, in HSE06, 0.17 eV lower with its parts further apart, which isn't counted.", "In r²SCAN, at some Fermi levels, the atoms of Sn_In–F_i are lower as another defect of charge +2, which isn't counted. There: One O lies between the sites, with 1 O at 1.46 Å, 1 Ga at 1.83 Å and 1 In at 2.35 Å. One Sn lies on a 6-fold site of In, with 5 O at 2.04 to 2.12 Å and 1 F at 2.11 Å. One F lies 0.58 Å from a 4-fold site of O, with 1 Sn at 2.11 Å, 1 Ga at 2.22 Å, 2 In at 2.24 to 2.79 Å and 7 O at 2.26 to 2.87 Å. Of the host's other atoms, these have drawn apart: Ga–O from 1.87 to 2.65 Å.", "F_i(+1) is metastable: in r²SCAN the same atoms are 1.12 eV lower as another defect, which isn't counted and wasn't itself searched. There: One F lies 0.48 Å from a 4-fold site of O, with 1 Ga at 1.89 Å, 2 Zn at 2.05 to 2.41 Å and 1 O at 2.33 Å. One O lies 0.90 Å from a 4-fold site of O, with 1 O at 1.45 Å, 1 Ga at 1.86 Å and 1 Zn at 1.99 Å. Those two atoms are 2.33 Å apart. Of the host's other atoms, these have drawn apart: Ga–O from 1.89 to 2.67 Å.", "In r²SCAN, at some Fermi levels, the atoms of F_i are lower as another defect of charge +1, which isn't counted. There: One F lies 0.48 Å from a 4-fold site of O, with 1 Ga at 1.89 Å, 2 Zn at 2.05 to 2.41 Å and 1 O at 2.33 Å. One O lies 0.90 Å from a 4-fold site of O, with 1 O at 1.45 Å, 1 Ga at 1.86 Å and 1 Zn at 1.99 Å. Those two atoms are 2.33 Å apart. Of the host's other atoms, these have drawn apart: Ga–O from 1.89 to 2.67 Å."]}, "run_times": ["search of many r²SCAN relaxations, four at a time, in the small cell, 9 runs (84 to 85 atoms): 496 to 2,932 s each on 16 vCPUs (AMD EPYC).", "r²SCAN relaxation, in the main cell, 32 runs: 78 to 689 s each on 8 vCPUs (AMD EPYC, Intel Xeon).", "HSE06 band edges, in the primitive cell (14 atoms): 20 s on 32 vCPUs (AMD EPYC).", "r²SCAN band edges, in the primitive cell, 2 runs (14 atoms): 8 to 75 s each on 32 vCPUs (AMD EPYC).", "HSE06 relaxation, in the main cell, 22 runs: 7 to 30 s each on one H100.", "r²SCAN relaxation, in the large cell: 64 s on 32 vCPUs (AMD EPYC).", "r²SCAN relaxation, in the large cell, 3 runs: 8 to 12 s each on one H100.", "PBE0 relaxation, in the main cell, 4 runs: 7 to 11 s each on one H100.", "PBE0 band edges, in the primitive cell (14 atoms): 19 s on 32 vCPUs (AMD EPYC)."]}